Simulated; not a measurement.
{"formula": "RuSbS", "space_group": "P2_1/c", "property": "point defect", "of": {"defect": "Br on S's site"}, "method": {"name": "HSE06 supercell at one k-point, with the atoms held where r²SCAN left them after a search in PBEsol, and corrected for its size", "program": "VASP 6.6.1, with our DFT code for the band gap and the permittivities, and pydefect 0.10.1 for the correction"}, "notes": ["Charges from +1 to −1 were calculated, in a supercell of 72 atoms whose images lie 11.7 Å apart. There, at one mean-value k-point, away from Γ, VASP relaxed eleven defect structures with PBEsol, and then, with r²SCAN, the best at each charge that the defect held. A relaxation stops, often at its first step in the second functional, once it is predicted to gain under 4 meV more in the first or 8 meV in the second, and that gain is counted. One that runs out of steps may have up to 50 meV left. The size correction (after Kumagai and Oba) uses a static permittivity of 26 to 28 by axis.", "VASP then ran HSE06 on three of the defect's structures and on the perfect cell, with the atoms held. Those are the states that were stable in r²SCAN or might become so, and the hybrid hasn't tested any other charge. The valence-band top is the perfect cell's highest level, moved by r²SCAN's step from its k-point to the true top, and the gap of 1.5 eV is HSE06's by our DFT code. These values leave out spin–orbit coupling, which hardly changes the ground state's gap.", "Only the nearest neighbours are listed, so longer bonds may be left out."], "caution": "The crystal's structure or ground state is in some doubt; see the notes after the results.", "structure": {"cell": {"a": 6.221, "b": 6.158, "c": 6.232, "beta": 111.59}, "sites": [["Ru", "4e", 0.204, 0.0124, 0.1974], ["Sb", "4e", 0.3506, 0.6287, 0.1291], ["S", "4e", 0.1471, 0.1321, 0.8204]], "relaxed_in": "r²SCAN", "starting_structure": "a calculated one from the Materials Project"}, "values": {"host_band_gap_eV": 1.54, "stable_charges": [1, 0, -1], "transition_levels": [{"charges": "+1/0", "above_valence_band_eV": 0.81, "below_conduction_band_eV": 0.73}, {"charges": "0/-1", "above_valence_band_eV": 1.06, "below_conduction_band_eV": 0.48}]}, "ground_state": {"method": "r²SCAN", "program": "our DFT code", "energy_above_hull_meV_per_atom": 0, "magnetic_order": "none"}, "repeats": [{"of": "the study of a defect in HSE06", "report": ["Our DFT code repeated one HSE06 run for each charge that counts, on the structure that was picked from VASP's runs, with its own PAW files. Counting from the valence-band top, it has (+1/0) at 0.83 eV (0.81 eV); (0/−1) at 1.07 eV (1.06 eV). VASP's values are in brackets. The gap, the step from the supercell's k-point to the true valence-band top and the permittivity weren't repeated. Our DFT code's orbitals weren't examined, so VASP's runs decide which states count."], "run_times": {"this_calculation": ["Our DFT code, HSE06 single point, 4 runs (72 atoms, 1 k-point): from 2.0 min to 7.7 min (spin-polarised) on 16 vCPUs (Intel Xeon), summing to 16 min.", "pydefect, finite-size charge corrections, 2 runs: 2 to 3 s each on 4 vCPUs (AMD EPYC).", "Our DFT code, r²SCAN single point with band energies (12 atoms, 96 k-points, bands at 26 k-points): 31 s on 4 vCPUs (Intel Xeon).", "Together these used 4.3 vCPU-hours."]}}], "notes_on_the_results": {"notes": ["As the Fermi level rises through the gap, the defect's charge goes from +1 to 0, then −1. (+1/0) lies 0.81 eV above the valence-band top and 0.73 eV below the conduction-band bottom. (0/−1) lies 1.06 eV above the valence-band top and 0.48 eV below the conduction-band bottom.", "Counting from the valence-band top, the study from r²SCAN's energies, in the same gap, has (+1/0) at 0.97 eV; (0/−1) at 1.19 eV.", "At a charge of +1, it has 3 Ru at 2.43 to 2.47 Å and 1 Sb at 2.76 Å, where S had 3 Ru at 2.32 to 2.39 Å and 1 Sb at 2.59 Å. At a charge of 0, with one unpaired electron and 66% of the atoms' spin on two Ru, it has 3 Ru at 2.49 to 2.54 Å and 1 Sb at 2.73 Å, where S had 3 Ru at 2.32 to 2.39 Å and 1 Sb at 2.59 Å. At a charge of −1, it has 3 Ru at 2.52 to 2.60 Å and 1 Sb at 2.72 Å, where S had 3 Ru at 2.32 to 2.39 Å and 1 Sb at 2.59 Å.", "The remaining notes are on the crystal's structure and ground state.", "Without spin–orbit coupling, a narrow gap in r²SCAN of a compound of Sb, Te, Hg or Tl can be too wide as well as too narrow."], "on_the_method": {"known_error": "Twenty donors' levels were 0.13 eV from measured ones on average, but the eight deeper than 0.1 eV were 0.3 off and the worst 1.2."}}, "run_times": {"this_property": ["Our DFT code, r²SCAN single point (12 atoms, 40 k-points): 8 s on 4 vCPUs (Intel Xeon).", "Our DFT code, HSE06 single point with band energies (12 atoms, 72 k-points, bands at 6 k-points): 2.6 min on 16 vCPUs (Intel Xeon).", "Our DFT code, r²SCAN single point with band energies (12 atoms, 96 k-points, bands at 4 k-points): 9 s on 4 vCPUs (Intel Xeon).", "Our DFT code, r²SCAN DFPT Γ-point phonons, permittivity and Born charges with their ground state (12 atoms, 5×5×5 k-mesh, further k-points of its own for the field's response): 84 s on 16 vCPUs (AMD EPYC).", "pydefect, finite-size charge corrections, 12 runs: 2 to 3 s each on 4 vCPUs (AMD EPYC), summing to 29 s.", "Its runs, timed or not, include those on the perfect crystal, and the semilocal search for the defect's structures."]}}